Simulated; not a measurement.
{"formula": "Cs4Fe2O5", "space_group": "C2/c", "property": "band gap and magnetic moments under pressure", "method": {"name": "r²SCAN+U (U = 2.5 eV on Fe), from cells of slightly less and more volume with the shape and atoms relaxed, at 0 K", "program": "dft", "known_error": "In our tests of r²SCAN on nine mostly stiff crystals without moments, the gap's dE/d ln V was on average 1.0 eV from the measured one and its dE/dP 7 meV per GPa, though a soft crystal's error per GPa can be many times that, and those tests say nothing of a magnet's slopes."}, "notes": ["The remaining notes are on the crystal's structure and ground state.", "In our tests on oxides, the gap in r²SCAN with a U missed measured ones by 0.5 eV on average, and was about as often too wide as too narrow.", "r²SCAN+U can choose the wrong magnetic order, or give one to a crystal that really has none."], "structure": {"cell": {"a": 7.454, "b": 18.169, "c": 7.689, "beta": 107.13}, "sites": [["Cs", "4e", 0, 0.0183, 0.25], ["Cs", "4e", 0, 0.4661, 0.25], ["Cs", "8f", 0.1542, 0.3214, 0.614], ["Fe", "8f", 0.1487, 0.1585, 0.9006], ["O", "4c", 0.25, 0.25, 0], ["O", "8f", 0.1204, 0.1526, 0.6422], ["O", "8f", 0.2224, 0.4186, 0.9682]], "relaxed_in": "r²SCAN+U (U = 2.5 eV on Fe)", "starting_structure": "a calculated one from the Materials Project"}, "values": {"gap_slope_with_pressure_meV_per_GPa": 34.4, "gap_slope_with_log_volume_eV": -1.2, "least_direct_gap_slope_with_log_volume_eV": -1.1, "log_moment_slope_with_log_volume": 0.06, "hydrostatic_bulk_modulus_GPa": 35.0}, "ground_state": {"method": "r²SCAN+U", "program": "dft", "energy_above_hull_meV_per_atom": 0, "band_gap_eV": 2.97, "magnetic_order": "antiferromagnetic"}, "notes_on_the_results": {"notes": ["With 2% less and more volume (steps of 0.02 in ln V), and the shape and atoms relaxed, in the same magnetic order, the pressure changes by +0.74 and −0.66 GPa, which is a bulk modulus of 35.0 GPa. Each 1% of volume changes a by 0.43%, b by 0.28% and c by 0.33%, and the angles too.", "The r²SCAN+U gap changes by +21 meV when squeezed and by −27 meV when stretched, so dE/d ln V is −1.20 eV and dE/dP is 34.4 meV per GPa.", "The least direct gap changes by +19 meV when squeezed and by −25 meV when stretched, so its dE/d ln V is −1.10 eV and its dE/dP is 31.4 meV per GPa.", "The integral of the spin density's size, which is 0.83 μB per atom, changes by −0.12% when squeezed and by +0.11% when stretched, so d ln m/d ln V is 0.06.", "The remaining notes are on the crystal's structure and ground state.", "An estimate puts this formula's other structure higher. It rests on a stored DFT result in the DFT code's r²SCAN+U+rVV10, shifted by a fit to the scale of the DFT code's r²SCAN+U. Only the shift depends on a structure that a learned potential relaxed."]}, "run_times": {"this_property": ["r²SCAN+U relaxation in a fixed cell, 7 runs (22 atoms, 90 k-points, spin-polarised): from 56 s (2 steps) to 2.1 min (5 steps) on 16 vCPUs (AMD EPYC), summing to 10 min.", "r²SCAN+U single point with band energies, 3 runs (22 atoms, 90 k-points, bands at 30 k-points, spin-polarised): 50 to 53 s each on 16 vCPUs (AMD EPYC), summing to 2.5 min.", "Together these used 3.4 vCPU-hours."]}}